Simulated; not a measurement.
{"formula": "Sc3Ru3AsP2", "space_group": "P-62m", "property": "Bader charges", "method": {"name": "r²SCAN, with Bader's analysis of the density", "program": "our DFT code", "known_error": "In our tests on over 100 crystals, our DFT code's and VASP's mean charges of an element differed by 0.01 e in the median, and by about 0.3 e at most, in perchlorates, where our DFT code's match a calculation with all the electrons."}, "notes": ["A Bader charge is not an oxidation state: in a salt it's usually smaller, and in an alloy it also counts how the atoms share the space.", "Our own script averages the atoms' charges, and gives any maximum of the density on a bond between two like atoms of a non-metal or metalloid to those atoms.", "Electrons between the atoms, as in an electride, count as an atom's unless the density has a maximum there."], "values": {"mean_charges_e": {"Sc": 1.61, "Ru": -0.55, "As": -0.48, "P": -1.35}, "mean_basin_volumes_Å3": {"Sc": 10.1, "Ru": 18.0, "As": 15.4, "P": 19.4}}, "structure": {"cell": {"a": 6.546, "c": 3.726}, "sites": [["Sc", "3f", 0.4165, 0, 0], ["Ru", "3g", 0.7497, 0, 0.5], ["As", "1a", 0, 0, 0], ["P", "2d", "1/3", "2/3", 0.5]], "relaxed_in": "r²SCAN", "starting_structure": "a calculated one from the Open Quantum Materials Database"}, "ground_state": {"method": "r²SCAN", "program": "our DFT code", "energy_above_hull_meV_per_atom": 53, "magnetic_order": "none"}, "run_times": {"this_property": ["Our DFT code, r²SCAN single point with Bader charges (9 atoms, 832 k-points): 33 s on 4 vCPUs (AMD EPYC)."]}}